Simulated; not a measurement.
{"formula": "Cu6I5Cl", "space_group": "P3m1", "property": "Bader charges", "method": {"name": "r²SCAN+rVV10, with Bader's analysis of the density", "program": "our DFT code", "known_error": "In our tests on over 100 crystals, our DFT code's and VASP's mean charges of an element differed by 0.01 e in the median, and by about 0.3 e at most, in perchlorates, where our DFT code's match a calculation with all the electrons."}, "notes": ["Sites are numbered by element in the order of the structure's list, and are given only where an element's atoms differ by 0.05 e or more.", "A Bader charge is not an oxidation state: in a salt it's usually smaller, and in an alloy it also counts how the atoms share the space.", "Our own script averages the atoms' charges, and gives any maximum of the density on a bond between two like atoms of a non-metal or metalloid to those atoms.", "The values leave out spin–orbit coupling.", "The remaining notes are on the crystal's structure and ground state.", "r²SCAN binds monovalent Cu in halides too weakly against divalent Cu and the metal, by 0.3 to 0.5 eV for each Cu atom in our tests against measurement. So it makes the real CuCl, CuBr and CuI unstable, and halides with less Cu too stable.", "r²SCAN+rVV10 puts Cu's and Ag's filled d levels too high, so such a compound's gap is typically 1 to 2 eV too narrow, and can close.", "With spin–orbit coupling a gap in r²SCAN+rVV10 is usually too narrow, so it needn't be nearer the real one than the gap without."], "values": {"mean_charges_e": {"Cu": 0.39, "I": -0.34, "Cl": -0.62}, "charges_of_unlike_sites_e": {"Cu1": 0.34, "Cu2": 0.54, "Cu3": 0.34, "Cu4": 0.34, "Cu5": 0.41, "Cu6": 0.34}, "mean_basin_volumes_Å3": {"Cu": 14.2, "I": 37.3, "Cl": 27.7}}, "structure": {"cell": {"a": 4.057, "c": 21.023}, "sites": [["Cu", "1a", 0, 0, 0], ["Cu", "1a", 0, 0, 0.3116], ["Cu", "1a", 0, 0, 0.6562], ["Cu", "1b", "1/3", "2/3", 0.0625], ["Cu", "1b", "1/3", "2/3", 0.3778], ["Cu", "1c", "2/3", "1/3", 0.7187], ["I", "1a", 0, 0, 0.1225], ["I", "1a", 0, 0, 0.4348], ["I", "1a", 0, 0, 0.7786], ["I", "1b", "1/3", "2/3", 0.9398], ["I", "1c", "2/3", "1/3", 0.5959], ["Cl", "1b", "1/3", "2/3", 0.269]], "relaxed_in": "r²SCAN+rVV10", "starting_structure": "a calculated one, made by putting other elements into a structure from the Materials Project or the Crystallography Open Database and relaxing it with the learned potential PET-OMat"}, "ground_state": {"method": "r²SCAN+rVV10", "program": "our DFT code", "energy_above_hull_meV_per_atom": 39, "magnetic_order": "none"}, "run_times": {"this_property": ["Our DFT code, r²SCAN+rVV10 single point with Bader charges (12 atoms, 162 k-points): 85 s on 4 vCPUs (Intel Xeon)."]}}